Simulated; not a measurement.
{"formula": "Cu3Mn4S8", "space_group": "Cm", "property": "electric field gradients and quadrupole couplings", "method": {"name": "r²SCAN", "program": "dft", "known_error": "In our tests on 74 crystals, none a known magnet or with a U, 83 quadrupole couplings lay typically 10% from the measured ones, but small ones can be far off, and in four salts with nearly degenerate d orbitals Fe's Mössbauer splittings were mostly 1.6 to 3 times too large."}, "notes": ["The gradients are for atoms at rest. Vzz is the tensor's principal value of largest size. A coupling is the size of eQVzz/h, for the isotope's tabulated quadrupole moment Q (Stone, IAEA, INDC(NDS)-0833, 2021). A site's number counts its element's sites in the structure's order.", "The gradients are those of the magnetic state, whose order, uneven filling of the orbitals or slight distortion can give a site a gradient or an asymmetry that the structure's symmetry forbids. Where it makes a site's atoms differ, the largest is given. An NQR line leaves out the hyperfine field of that order, which would split it.", "The remaining notes are on the crystal's structure and ground state.", "Without a U, r²SCAN can turn an insulating sulfide or selenide with moments into a metal, as r²SCAN did GaV₄S₈ in our tests, though most such metals had no gap in HSE06 either.", "r²SCAN can give a metal moments that are too large, or that the real one lacks, and can choose the wrong order."], "caution": "Some of these results are doubtful; see the notes after them.", "values": {"sites": {"Cu1": {"Vzz_1e21_V_per_m2": 0.94, "asymmetry": 0.13, "Vzz_axis": "along b", "isotope": "63Cu", "quadrupole_coupling_size_MHz": 5.0, "highest_NQR_line_MHz": 2.51}, "Cu2": {"Vzz_1e21_V_per_m2": -1.73, "asymmetry": 0.61, "Vzz_axis": "along c", "isotope": "63Cu", "quadrupole_coupling_size_MHz": 9.18, "highest_NQR_line_MHz": 4.87}, "Mn1": {"Vzz_1e21_V_per_m2": 3.01, "asymmetry": 0.11, "isotope": "55Mn", "quadrupole_coupling_size_MHz": 24.0, "highest_NQR_line_MHz": 7.19}, "Mn2": {"Vzz_1e21_V_per_m2": -0.7, "asymmetry": 0.01, "isotope": "55Mn", "quadrupole_coupling_size_MHz": 5.6, "highest_NQR_line_MHz": 1.68}, "Mn3": {"Vzz_1e21_V_per_m2": 1.08, "asymmetry": 0.68, "isotope": "55Mn", "quadrupole_coupling_size_MHz": 8.6, "highest_NQR_line_MHz": 2.4}, "S1": {"Vzz_1e21_V_per_m2": -3.19, "asymmetry": 0.51, "isotope": "33S", "quadrupole_coupling_size_MHz": 5.35, "highest_NQR_line_MHz": 2.79}, "S2": {"Vzz_1e21_V_per_m2": 1.15, "asymmetry": 0.52, "isotope": "33S", "quadrupole_coupling_size_MHz": 1.93, "highest_NQR_line_MHz": 1.01}, "S3": {"Vzz_1e21_V_per_m2": -3.93, "asymmetry": 0.02, "isotope": "33S", "quadrupole_coupling_size_MHz": 6.6, "highest_NQR_line_MHz": 3.3}, "S4": {"Vzz_1e21_V_per_m2": -2.49, "asymmetry": 0.13, "isotope": "33S", "quadrupole_coupling_size_MHz": 4.18, "highest_NQR_line_MHz": 2.1}, "S5": {"Vzz_1e21_V_per_m2": 2.32, "asymmetry": 0.96, "isotope": "33S", "quadrupole_coupling_size_MHz": 3.89, "highest_NQR_line_MHz": 2.23}, "S6": {"Vzz_1e21_V_per_m2": -3.31, "asymmetry": 0.18, "isotope": "33S", "quadrupole_coupling_size_MHz": 5.56, "highest_NQR_line_MHz": 2.79}}}, "structure": {"cell": {"a": 13.148, "b": 6.791, "c": 6.96, "beta": 121.17}, "sites": [["Cu", "2a", 0, 0, 0], ["Cu", "4b", 0.2436, 0.261, 0.4892], ["Mn", "2a", 0.3365, 0, 0.0766], ["Mn", "2a", 0.8046, 0, 0.0466], ["Mn", "4b", 0.0668, 0.2521, 0.5749], ["S", "2a", 0.1091, 0, 0.3778], ["S", "2a", 0.1087, 0, 0.8399], ["S", "2a", 0.5907, 0, 0.8269], ["S", "2a", 0.5928, 0, 0.3586], ["S", "4b", 0.3494, 0.2553, 0.3236], ["S", "4b", 0.3562, 0.257, 0.8681]], "relaxed_in": "r²SCAN", "starting_structure": "a guess, made by putting other elements into another crystal's structure, and relaxing or resizing it with learned potentials"}, "ground_state": {"method": "r²SCAN", "program": "dft", "energy_above_hull_meV_per_atom": 42, "magnetic_order": "ferromagnetic", "kind_of_order_is_decided_in_this_method": false}, "notes_on_the_results": {"notes": ["By Löwdin's projections, Cu1's d orbitals hold 9.68 electrons, and dxy + dx²−y² − (dxz + dyz)/2 − dz² is −0.04, with z along the axis of Vzz; Cu2's d orbitals hold 9.69 electrons, and dxy + dx²−y² − (dxz + dyz)/2 − dz² is +0.03, with z along the axis of Vzz. These counts move charge from anions to cations, so they compare only between sites with like neighbours, and to about 0.03 electron. A positive imbalance makes Vzz more positive, but uneven p orbitals, which aren't counted, often outweigh it.", "At Mn1, Mn2, Mn3, S1, S2, S3, S4, S5 and S6, a coarser mesh of k-points may change the gradient by up to a quarter, or by 0.04 × 10²¹ V/m² where it is small.", "Where the asymmetry is near 1, Vzz's sign and axis say little.", "The remaining notes are on the crystal's structure and ground state.", "The crystal's relaxation began in space group R3m with 15 atoms in the primitive cell, and didn't keep that symmetry.", "The magnetic order is undecided, since the lowest states are too close to rank with confidence."]}, "run_times": {"this_property": ["r²SCAN single point with electric field gradients, 2 runs (15 atoms, spin-polarised): 2.1 min (336 k-points) and 2.9 min (720 k-points) on 16 vCPUs.", "r²SCAN single point (15 atoms, 336 k-points, spin-polarised): 5.0 min on 16 vCPUs (Intel Xeon).", "Together these used 2.7 vCPU-hours."]}}